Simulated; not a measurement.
{"formula": "Ge0.756Mg0.244Te", "space_group": "R3m", "property": "random alloy", "of": {"alloy": "Ge1-xMgxTe", "x": 0.244}, "method": {"name": "r²SCAN+rVV10 on a special quasirandom cell of 90 atoms, at 0 K and without the entropy of mixing; the gap is HSE06's without spin–orbit coupling, self-consistent on one k-point, plus what a dense mesh adds in the end members, and with degenerate band edges averaged", "program": "Our DFT code, and icet 4.0 for the arrangement", "known_error": "In our tests on seven alloys with a gap and no moments, whose interaction parameters were between 0 and 0.25 eV, those lay 0.03 eV from measured or fitted values on average, usually above."}, "notes": ["The distances are means over each shared site's 6 nearest atoms.", "The formation energy is relative to diamond Ge, hcp Mg and trigonal Te."], "structure": {"cell": {"a": 4.193, "c": 10.568}, "sites": [[{"Ge": 0.756, "Mg": 0.244}, "3a", 0, 0, 0], ["Te", "3a", 0, 0, 0.4776]], "relaxed_in": "r²SCAN+rVV10", "starting_structure": "one between the relaxed GeTe and MgTe, both begun in the structure of GeTe, which is a calculated one from the Materials Project"}, "values": {"band_gap_eV": null, "end_members_gaps_in_this_structure_eV": {"GeTe": 0.72, "MgTe": 1.08}, "mixing_energy_meV_per_atom": 23.5, "interaction_parameter_eV_per_shared_site": 0.255, "formation_energy_eV_per_atom": -0.253, "density_g_per_cm3": 5.83, "volume_Å3_per_atom": 26.82, "volume_above_vegards_law_percent": -0.2, "mean_nearest_neighbour_distances_Å": {"Ge–Te": 3.01, "Mg–Te": 2.99}}, "ground_state": {"method": "r²SCAN+rVV10", "program": "our DFT code", "energy_above_hull_meV_per_atom": 50}, "repeats": [{"of": "a random alloy's supercell", "report": ["Where the record gives no value, any figure that this repeat has for it isn't a value either.", "VASP and our DFT code each calculated the alloy's cell and its end members' again in r²SCAN+rVV10, with the atoms held. The cell had fewer k-points than for its values, whose error the two codes share.", "VASP's mixing energy is 0.6 meV per atom lower, and its forces on the cell differ by up to 0.02 eV/Å.", "On those k-points the cell's gap is 1.09 eV in VASP, and 1.10 in our DFT code. HSE06 wasn't repeated."], "run_times": {"this_calculation": ["Our DFT code, r²SCAN+rVV10 single point with band energies (90 atoms, 1 k-point, bands at 2 k-points): 28 s on 16 vCPUs (AMD EPYC).", "Our DFT code, r²SCAN+rVV10 single point with band energies, 2 runs (2 atoms, 9×9×9 k-mesh, bands at 2 k-points): 5 to 7 s each on 4 vCPUs (Intel Xeon)."]}}], "notes_on_the_results": {"notes": ["Its gap in HSE06 has no value. Taken as they stand, this cell's levels give 1.24 eV, but that is 0.4 eV above the line between the end members' gaps, and so small a cell probably lacks the clusters that would narrow it.", "Among measured and predicted phases the hull is of GeTe (R-3m) and MgTe (P6_3mc), and lies 26 meV per atom below the end members in this structure, from which the mixing energy is taken.", "The structure is the supercell's average, in GeTe's symmetry, and the atoms lie up to 0.13 Å from its sites. A learned potential took the relaxation's first steps, and DFT finished it."]}, "run_times": {"this_property": ["Our DFT code, r²SCAN+rVV10 single point, 2 runs (2 atoms): 4 s (196 k-points, spin-polarised) and 5 s (6×6×6 k-mesh) on 4 vCPUs (Intel Xeon).", "Our DFT code, r²SCAN+rVV10 relaxation, 2 runs (2 atoms): 7 s (7×7×7 k-mesh, 8 steps) and 7 s (9×9×9 k-mesh, 6 steps) on 4 vCPUs (Intel Xeon 6975P-C).", "Our DFT code, r²SCAN+rVV10 single point with band energies, 3 runs (2 atoms, 432 k-points): from 7 s (bands at 11 k-points) to 11 s (bands at 249 k-points) on 4 vCPUs, summing to 26 s.", "Our DFT code, r²SCAN+rVV10+SOC single point with band energies (2 atoms, 6×6×6 k-mesh, bands at 10 k-points): 8 s on 4 vCPUs (Intel Xeon Platinum 8259CL).", "The learned potential PET-MAD, first guess at the structure, which DFT may not use (2 atoms): 12 s on 4 vCPUs (AMD EPYC).", "Our DFT code, r²SCAN+rVV10 single point, 4 runs (2 atoms): from 5 s (6×6×6 k-mesh, spin-polarised) to 7 s (360 k-points) on 4 vCPUs (Intel Xeon), summing to 23 s.", "Our DFT code, r²SCAN+rVV10 relaxation, 5 runs (2 atoms): from 4 s (7×7×7 k-mesh, 2 steps) to 7 s (9×9×9 k-mesh, 4 steps) on 4 vCPUs (Intel Xeon), summing to 26 s.", "Our DFT code, r²SCAN+rVV10 relaxation (90 atoms, 2×2×2 k-mesh, 5 steps): 3.0 min on 16 vCPUs (Intel Xeon).", "Our DFT code, r²SCAN+rVV10 single point with band energies, 4 runs (2 atoms): from 3 s (6×6×6 k-mesh, bands at 20 k-points) to 5 s (6×6×6 k-mesh, bands at 112 k-points) on 4 vCPUs (Intel Xeon), summing to 15 s.", "Our DFT code, r²SCAN+rVV10 single point with band energies (90 atoms, 1 k-point, bands at 10 k-points): 1.7 min on 16 vCPUs (Intel Xeon).", "The learned potential PET-MAD, relaxations of the shaken end members, with the choice of their supercell (90 atoms): 35 s on 4 vCPUs (Intel Xeon).", "Our DFT code, HSE06 single point with band energies, 4 runs (2 atoms, bands at 8 k-points): from 5 s (45 k-points) to 18 s (7×7×7 k-mesh) on 16 vCPUs, summing to 36 s.", "icet and the learned potential PET-MAD, search for a special quasirandom structure, and its relaxation to start DFT from (90 atoms): 44 s on 4 vCPUs (Intel Xeon).", "Our DFT code, r²SCAN+rVV10+SOC single point with band energies, 2 runs (2 atoms, 45 k-points, bands at 8 k-points): 5 to 6 s each on 4 vCPUs (Intel Xeon).", "Our DFT code, r²SCAN+rVV10+SOC single point with band energies (90 atoms, 1 k-point, bands at 2 k-points): 2.6 min on 16 vCPUs (Intel Xeon).", "Our DFT code, HSE06 single point with unfolded bands (90 atoms, 1 k-point, bands at 4 k-points): 38 min on 32 vCPUs (Intel Xeon).", "Together these used 23 vCPU-hours.", "Of these, the runs added for a random alloy's supercell (methods run: r²SCAN+rVV10, a learned potential, HSE06, r²SCAN+rVV10+SOC) used 23 vCPU-hours.", "A calculation may also rest on runs that weren't added for it.", "Its runs, timed or not, include those on its pure end members."]}}